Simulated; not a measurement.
{"material": "amorphous Si₀.₇Al₀.₃O₁.₈₅ on monolayer MoTe₂", "family": "amorphous insulators on monolayer channels", "design": {"channel": "MoTe2", "host": "Si", "guest": "Al", "share": 0.3, "nitrogen": 0}, "what": "one periodic stack of amorphous Si₀.₇Al₀.₃O₁.₈₅ and monolayer MoTe₂, with two interfaces", "formula": "Al16Mo12H8O104Si38Te24", "method": "A stack is periodic, with one perfect trigonal prismatic sheet of 12 formula units between the two faces of a film of the insulator. The film was melted and quenched alone by the learned potential PET-MAD, with every mass set to 25 u, and four hydrogens on each face, which extra anions balance (two H₂O in an oxide). Restraints kept it within 21 Å, the anions apart, and each hydrogen on an anion near its face. That potential, with D3's dispersion, laid the sheet on the film and set the stack's height. Then r²SCAN+rVV10 relaxed its atoms for up to about eight steps at Γ, and r²SCAN at one other k-point lined up the sheet and the film's middle by the potentials at their atoms. The insulator's edges are medians over 6 cells of the glass alone, which PET-MAD quenched and r²SCAN relaxed. They are from PBE0 with 1/ε∞ of exact exchange, in one snapshot of PET-MAD's zero-point and 300 K vibrations. The sheet is cut from the 2H crystal, as r²SCAN+rVV10 relaxes that. Its edges are the free sheet's in HSE06, each moved as spin–orbit coupling moves r²SCAN's. The code is our DFT code, but for the crystal, the spin–orbit shifts and the glass's ε∞, which are VASP's.", "check_against_measurements": {"summary": "This method failed its check, against 20 barriers for holes by photoemission on MoS₂ and WS₂ of one or more layers. A change of insulator was 1.31 eV off (root mean square), where 0.5 was allowed and predicting no change gives 1.28. The values were 1.0 eV off, and the worst, one each of TiO₂ and ZnO, 2.5 eV. Three changes of channel on silica were 0.95 eV off, against 0.57. Six conduction edges by internal photoemission were from 0.4 eV too low to 1.4 eV too high. These figures are from before hydrogen was tethered to the anions in the melt. The channel's gap, which the barrier for electrons subtracts, is unchecked, as are the density, the permittivity and the bonds.", "properties": {}}, "caveats": ["The barriers rest on the dipoles of the film's faces, which the potential and the assumed amount of hydrogen set, and the standard errors leave that out. The potential feels no long-range field, and nothing keeps a film unpolarised. So a stack's barriers are for the film's middle, between faces whose own can differ by 2 eV. An insulator that is grown on a sheet may meet it quite differently, and its screening of the sheet's gap isn't included.", "A stack has a gap if r²SCAN gives it over 0.3 eV at its one k-point. The others are averaged in, and the mean is unsound if they are the majority.", "By our own rule, a cell is partly crystallised if its cations' strongest Bragg peak is over half a perfect crystal's. Glassy ones have 0.15 to 0.4 of it, and some lie between.", "The hybrid's gaps of these glasses can miss those of real films by about 2 eV either way. Silica's is 9.9 eV against a measured 8.9 (Afanas'ev and Stesmans, 2000).", "The quick quench leaves defects in some films, such as molecules of water, or silicon with under four anions."], "against_photoemission": "This very pair wasn't compared. In the check's SiO₂ on multilayer MoTe₂, the insulator's conduction edge over the channel's valence edge is 0.28 eV below one group's measured value. This design may miss by another amount.", "this_stack": {"electron_barrier_ev": 3.414, "hole_barrier_ev": 4.149, "r2scan_gap_at_one_k_point_ev": 1.53}, "mean_of_all_stacks": {"electron_barrier_ev": 2.535, "hole_barrier_ev": 5.03, "percent_with_a_gap": 100.0}, "partly_crystallised": false, "strongest_bragg_peak_of_the_cations": 0.198, "closest_pair_across_without_hydrogen": {"atoms": "Te–O", "angstrom": 3.25}, "hydrogens_on_no_anion": 0, "oxygens_with_two_or_more_hydrogens": 0, "silicons_with_under_four_anions": 0, "quench_ps": 13.8, "structure_from_learned_potential": {"lattice_angstrom": [[12.271, 0.0, 0.0], [-6.135, 10.627, 0.0], [0.0, 0.0, 29.049]], "sites_fractional": [["Mo", 0.1589, 0.6732, 0.0607], ["Te", 0.8262, 0.3408, 0.9989], ["Te", 0.8235, 0.3391, 0.1218], ["Mo", 0.3248, 0.0058, 0.0611], ["Te", 0.992, 0.6728, 0.9991], ["Te", 0.9929, 0.6727, 0.1232], ["Mo", 0.1579, 0.1722, 0.062], ["Te", 0.8258, 0.8394, 0.9991], ["Te", 0.8255, 0.8397, 0.1227], ["Mo", 0.3247, 0.5069, 0.0613], ["Te", 0.9926, 0.1726, 0.9993], ["Te", 0.9904, 0.1721, 0.1227], ["Mo", 0.492, 0.8405, 0.0603], ["Te", 0.1585, 0.506, 0.999], ["Te", 0.1584, 0.5071, 0.1226], ["Mo", 0.4918, 0.3401, 0.0616], ["Te", 0.158, 0.0064, 0.9995], ["Te", 0.1587, 0.0051, 0.1234], ["Mo", 0.6595, 0.6733, 0.061], ["Te", 0.3223, 0.3387, 0.0009], ["Te", 0.3253, 0.3408, 0.1234], ["Mo", 0.8248, 0.006, 0.0607], ["Te", 0.4919, 0.6721, 0.9991], ["Te", 0.4935, 0.6746, 0.122], ["Mo", 0.6588, 0.1731, 0.0602], ["Te", 0.3249, 0.8397, 0.9989], ["Te", 0.3252, 0.8389, 0.1228], ["Mo", 0.8258, 0.507, 0.061], ["Te", 0.4913, 0.1727, 0.9992], ["Te", 0.4924, 0.1726, 0.1226], ["Mo", 0.9922, 0.8393, 0.0612], ["Te", 0.6592, 0.5065, 0.9996], ["Te", 0.6591, 0.5068, 0.123], ["Mo", 0.9918, 0.3398, 0.0608], ["Te", 0.6595, 0.0068, 0.9982], ["Te", 0.6581, 0.0067, 0.1222], ["O", 0.0712, 0.5463, 0.5205], ["Si", 0.1577, 0.8641, 0.7068], ["O", 0.0717, 0.7067, 0.3289], ["O", 0.8316, 0.3084, 0.4538], ["Si", 0.3874, 0.0326, 0.6514], ["O", 0.1957, 0.2363, 0.3974], ["O", 0.2324, 0.8835, 0.8423], ["Si", 0.9313, 0.0999, 0.5352], ["O", 0.9337, 0.0359, 0.682], ["Al", 0.0517, 0.674, 0.269], ["O", 0.9737, 0.4966, 0.3728], ["Si", 0.7897, 0.2492, 0.5049], ["O", 0.1628, 0.3688, 0.5339], ["Si", 0.9432, 0.9155, 0.7074], ["O", 0.2645, 0.7715, 0.5286], ["Al", 0.0653, 0.4731, 0.3215], ["O", 0.6871, 0.5341, 0.8198], ["Al", 0.9517, 0.3743, 0.4166], ["Si", 0.0216, 0.6401, 0.6415], ["O", 0.0641, 0.1382, 0.5095], ["Si", 0.3622, 0.277, 0.874], ["O", 0.9665, 0.5032, 0.2747], ["O", 0.0714, 0.9238, 0.6892], ["Si", 0.5426, 0.4935, 0.8095], ["O", 0.3608, 0.9367, 0.6107], ["Si", 0.6558, 0.5947, 0.5742], ["O", 0.3482, 0.1381, 0.6386], ["Si", 0.6548, 0.1415, 0.697], ["O", 0.9431, 0.9493, 0.7601], ["O", 0.4517, 0.4437, 0.2514], ["O", 0.119, 0.735, 0.6804], ["O", 0.4385, 0.3636, 0.6683], ["O", 0.0017, 0.1149, 0.8486], ["O", 0.6662, 0.7983, 0.463], ["O", 0.9881, 0.3649, 0.2107], ["O", 0.2954, 0.3023, 0.48], ["O", 0.5165, 0.4773, 0.5699], ["O", 0.141, 0.4069, 0.3581], ["Si", 0.5201, 0.1519, 0.5067], ["O", 0.3057, 0.96, 0.6975], ["Al", 0.8511, 0.9636, 0.3326], ["O", 0.925, 0.2373, 0.3818], ["O", 0.2774, 0.2426, 0.5629], ["Si", 0.3825, 0.7535, 0.5015], ["Al", 0.4378, 0.3174, 0.5645], ["O", 0.7825, 0.8938, 0.3844], ["Si", 0.3098, 0.2281, 0.6689], ["Si", 0.8308, 0.7044, 0.2869], ["O", 0.432, 0.8877, 0.364], ["O", 0.992, 0.5003, 0.6526], ["O", 0.111, 0.4457, 0.4409], ["Al", 0.0719, 0.2254, 0.3664], ["O", 0.5379, 0.0993, 0.6631], ["O", 0.6386, 0.2587, 0.8211], ["Si", 0.5752, 0.4724, 0.2798], ["O", 0.7054, 0.5891, 0.2617], ["Si", 0.2274, 0.5006, 0.4014], ["Si", 0.7765, 0.6498, 0.6671], ["Al", 0.3932, 0.9137, 0.5559], ["O", 0.7896, 0.3647, 0.5333], ["O", 0.3364, 0.4727, 0.4153], ["O", 0.4063, 0.8092, 0.2716], ["Si", 0.5494, 0.1937, 0.7778], ["O", 0.3219, 0.1282, 0.8771], ["O", 0.826, 0.4399, 0.8657], ["O", 0.7546, 0.2869, 0.2457], ["O", 0.627, 0.4314, 0.4856], ["O", 0.8985, 0.6544, 0.6451], ["O", 0.4299, 0.334, 0.8229], ["O", 0.4827, 0.8424, 0.5393], ["O", 0.5043, 0.5725, 0.8442], ["O", 0.5749, 0.4944, 0.3339], ["O", 0.685, 0.646, 0.6266], ["Si", 0.9418, 0.7055, 0.4696], ["Si", 0.7551, 0.4689, 0.5159], ["O", 0.8231, 0.7826, 0.6951], ["Si", 0.0915, 0.8214, 0.8159], ["O", 0.9846, 0.4008, 0.7457], ["O", 0.9575, 0.244, 0.6713], ["O", 0.9461, 0.7239, 0.2565], ["O", 0.5663, 0.3283, 0.2748], ["O", 0.5192, 0.247, 0.5455], ["O", 0.6875, 0.7138, 0.5417], ["O", 0.4508, 0.3458, 0.4144], ["O", 0.7624, 0.2852, 0.6918], ["Al", 0.5483, 0.4259, 0.712], ["O", 0.4148, 0.8188, 0.4509], ["O", 0.7164, 0.2035, 0.8966], ["Al", 0.0231, 0.018, 0.8093], ["O", 0.0407, 0.9068, 0.8374], ["O", 0.0016, 0.0931, 0.334], ["O", 0.982, 0.7056, 0.4147], ["O", 0.2054, 0.5798, 0.2963], ["Si", 0.7649, 0.2945, 0.8517], ["O", 0.9564, 0.112, 0.5894], ["O", 0.2769, 0.1769, 0.7211], ["O", 0.4598, 0.0176, 0.8737], ["O", 0.8688, 0.7821, 0.4777], ["O", 0.8279, 0.6146, 0.342], ["O", 0.7722, 0.0521, 0.318], ["Al", 0.1663, 0.4881, 0.5034], ["O", 0.398, 0.1033, 0.7984], ["Si", 0.4174, 0.7787, 0.3983], ["O", 0.1043, 0.3373, 0.8095], ["O", 0.9165, 0.1627, 0.7573], ["O", 0.3213, 0.6058, 0.4953], ["O", 0.8237, 0.8244, 0.3009], ["O", 0.8796, 0.1953, 0.5211], ["O", 0.5162, 0.2855, 0.7484], ["Si", 0.2819, 0.6809, 0.2567], ["Si", 0.6667, 0.7781, 0.4084], ["Si", 0.7666, 0.8141, 0.5023], ["O", 0.471, 0.3579, 0.9109], ["Si", 0.5705, 0.3489, 0.4393], ["Si", 0.1112, 0.6851, 0.537], ["O", 0.282, 0.6461, 0.3897], ["O", 0.2424, 0.3, 0.8765], ["O", 0.1881, 0.2298, 0.6501], ["Al", 0.4601, 0.933, 0.3082], ["Si", 0.9694, 0.3003, 0.7834], ["Si", 0.9703, 0.6335, 0.3676], ["O", 0.1303, 0.8404, 0.762], ["Al", 0.9272, 0.3746, 0.6887], ["O", 0.5938, 0.1129, 0.7494], ["O", 0.0815, 0.6892, 0.5907], ["O", 0.6804, 0.4287, 0.3994], ["O", 0.51, 0.0789, 0.2869], ["O", 0.5308, 0.7493, 0.3886], ["O", 0.9442, 0.3055, 0.2992], ["O", 0.6787, 0.6502, 0.4017], ["Si", 0.1978, 0.2619, 0.5233], ["O", 0.189, 0.1665, 0.8023], ["O", 0.7554, 0.5482, 0.5598], ["Al", 0.6399, 0.224, 0.2893], ["O", 0.6454, 0.1373, 0.5096], ["O", 0.4005, 0.0185, 0.5152], ["Al", 0.035, 0.1717, 0.6386], ["O", 0.703, 0.5296, 0.7], ["Si", 0.8299, 0.193, 0.3359], ["Si", 0.8739, 0.1195, 0.7049], ["Al", 0.8335, 0.5601, 0.8343], ["O", 0.5046, 0.4923, 0.7573], ["O", 0.8342, 0.9559, 0.521], ["O", 0.9843, 0.677, 0.8255], ["O", 0.866, 0.2764, 0.8226], ["Si", 0.3164, 0.3329, 0.4264], ["O", 0.0589, 0.7575, 0.5045], ["Si", 0.3448, 0.0259, 0.8488], ["Si", 0.1324, 0.2382, 0.8364], ["Al", 0.342, 0.2155, 0.7738], ["O", 0.5297, 0.2075, 0.4537], ["Si", 0.685, 0.5454, 0.3725], ["O", 0.1815, 0.7174, 0.2346], ["O", 0.332, 0.6067, 0.2225], ["O", 0.7257, 0.0569, 0.6951], ["O", 0.8602, 0.5572, 0.4784], ["O", 0.7294, 0.2404, 0.3384], ["Si", 0.9021, 0.3611, 0.2533], ["H", 0.3992, 0.6622, 0.2022], ["H", 0.4827, 0.2685, 0.2637], ["H", 0.9767, 0.2864, 0.1987], ["H", 0.4196, 0.5013, 0.2477], ["H", 0.4409, 0.9326, 0.8795], ["H", 0.6318, 0.1329, 0.8933], ["H", 0.4993, 0.3108, 0.9292], ["H", 0.4307, 0.5763, 0.8353]]}, "structure_after_r2scan": {"lattice_angstrom": [[12.271, 0.0, 0.0], [-6.135, 10.627, 0.0], [0.0, 0.0, 29.049]], "sites_fractional": [["Mo", 0.1637, 0.7158, 0.0619], ["Te", 0.8143, 0.3831, 0.9974], ["Te", 0.8156, 0.384, 0.1265], ["Mo", 0.2981, 0.032, 0.0627], ["Te", 0.981, 0.7153, 0.0055], ["Te", 0.9818, 0.716, 0.1186], ["Mo", 0.1642, 0.2151, 0.0619], ["Te", 0.8146, 0.8811, 0.9969], ["Te", 0.815, 0.8823, 0.1265], ["Mo", 0.2983, 0.5337, 0.0625], ["Te", 0.9815, 0.2151, 0.0047], ["Te", 0.98, 0.2131, 0.1159], ["Mo", 0.4813, 0.899, 0.0624], ["Te", 0.1482, 0.5491, 0.9973], ["Te", 0.1465, 0.5489, 0.1265], ["Mo", 0.4812, 0.3988, 0.0627], ["Te", 0.1489, 0.0492, 0.9973], ["Te", 0.1474, 0.0485, 0.1269], ["Mo", 0.6642, 0.7158, 0.0621], ["Te", 0.3144, 0.3839, 0.9983], ["Te", 0.3134, 0.3821, 0.1271], ["Mo", 0.7975, 0.0313, 0.0613], ["Te", 0.4811, 0.7162, 0.0058], ["Te", 0.4821, 0.7165, 0.1179], ["Mo", 0.6655, 0.2157, 0.0625], ["Te", 0.3147, 0.8826, 0.9976], ["Te", 0.3139, 0.8811, 0.1273], ["Mo", 0.7989, 0.5339, 0.0622], ["Te", 0.4821, 0.2147, 0.0084], ["Te", 0.4819, 0.2155, 0.1193], ["Mo", 0.9815, 0.8981, 0.0618], ["Te", 0.6477, 0.549, 0.9977], ["Te", 0.6483, 0.5495, 0.1271], ["Mo", 0.981, 0.3982, 0.0615], ["Te", 0.647, 0.0486, 0.9974], ["Te", 0.649, 0.0489, 0.127], ["O", 0.0751, 0.5283, 0.5247], ["Si", 0.17, 0.8792, 0.7004], ["O", 0.0697, 0.6874, 0.3309], ["O", 0.8327, 0.2848, 0.4551], ["Si", 0.4052, 0.0557, 0.6445], ["O", 0.205, 0.2232, 0.3914], ["O", 0.2447, 0.8849, 0.8364], ["Si", 0.9229, 0.0674, 0.5362], ["O", 0.9437, 0.0443, 0.6792], ["Al", 0.0511, 0.6574, 0.2706], ["O", 0.971, 0.4758, 0.3737], ["Si", 0.7808, 0.2172, 0.5043], ["O", 0.1518, 0.3365, 0.5317], ["Si", 0.9473, 0.9194, 0.7023], ["O", 0.2671, 0.7534, 0.5309], ["Al", 0.0637, 0.455, 0.3221], ["O", 0.6946, 0.5396, 0.823], ["Al", 0.9517, 0.3545, 0.4176], ["Si", 0.0306, 0.646, 0.6399], ["O", 0.0492, 0.1053, 0.5061], ["Si", 0.3628, 0.2732, 0.8739], ["O", 0.9652, 0.4862, 0.2769], ["O", 0.0762, 0.9302, 0.6834], ["Si", 0.5491, 0.4988, 0.8148], ["O", 0.3744, 0.9631, 0.6026], ["Si", 0.6415, 0.5531, 0.576], ["O", 0.3824, 0.1788, 0.6323], ["Si", 0.6674, 0.1551, 0.6936], ["O", 0.9464, 0.9455, 0.7558], ["O", 0.4481, 0.4275, 0.254], ["O", 0.1348, 0.7496, 0.675], ["O", 0.445, 0.3884, 0.6756], ["O", 0.0051, 0.114, 0.8433], ["O", 0.6694, 0.7826, 0.4656], ["O", 0.9829, 0.3515, 0.2118], ["O", 0.2807, 0.268, 0.4769], ["O", 0.5055, 0.4292, 0.5754], ["O", 0.139, 0.3896, 0.3596], ["Si", 0.5098, 0.1255, 0.5001], ["O", 0.3149, 0.9818, 0.6881], ["Al", 0.8495, 0.9455, 0.3335], ["O", 0.9267, 0.2184, 0.3827], ["O", 0.2604, 0.2036, 0.56], ["Si", 0.3851, 0.7321, 0.5059], ["Al", 0.4191, 0.2658, 0.571], ["O", 0.7832, 0.8793, 0.3861], ["Si", 0.326, 0.2505, 0.6696], ["Si", 0.8283, 0.6854, 0.2874], ["O", 0.4345, 0.871, 0.3687], ["O", 0.0109, 0.5103, 0.6511], ["O", 0.1106, 0.4312, 0.4426], ["Al", 0.0733, 0.2081, 0.3652], ["O", 0.5524, 0.115, 0.6585], ["O", 0.6488, 0.266, 0.8194], ["Si", 0.5717, 0.4561, 0.2818], ["O", 0.7032, 0.569, 0.2627], ["Si", 0.2253, 0.4832, 0.4026], ["Si", 0.7805, 0.6498, 0.6663], ["Al", 0.3944, 0.9057, 0.5517], ["O", 0.783, 0.3306, 0.5353], ["O", 0.3324, 0.4549, 0.4185], ["O", 0.4032, 0.7915, 0.2767], ["Si", 0.5595, 0.2048, 0.7761], ["O", 0.3223, 0.1242, 0.8734], ["O", 0.8459, 0.451, 0.8599], ["O", 0.7499, 0.2699, 0.2492], ["O", 0.6304, 0.4076, 0.4867], ["O", 0.9039, 0.6524, 0.6467], ["O", 0.4358, 0.337, 0.8239], ["O", 0.4845, 0.8303, 0.542], ["O", 0.5118, 0.5711, 0.8528], ["O", 0.5744, 0.4856, 0.3357], ["O", 0.6792, 0.6206, 0.6262], ["Si", 0.9375, 0.6786, 0.4712], ["Si", 0.7534, 0.4392, 0.5188], ["O", 0.826, 0.7914, 0.6865], ["Si", 0.1061, 0.8299, 0.8093], ["O", 0.9969, 0.4066, 0.743], ["O", 0.9694, 0.2516, 0.6672], ["O", 0.9447, 0.7056, 0.2578], ["O", 0.5615, 0.3109, 0.2802], ["O", 0.503, 0.2103, 0.5415], ["O", 0.6665, 0.6662, 0.5403], ["O", 0.456, 0.3399, 0.416], ["O", 0.7774, 0.2974, 0.6886], ["Al", 0.5592, 0.4467, 0.7174], ["O", 0.4163, 0.791, 0.4544], ["O", 0.7333, 0.2189, 0.8951], ["Al", 0.03, 0.0211, 0.8038], ["O", 0.0595, 0.9177, 0.8316], ["O", 0.0006, 0.0746, 0.3337], ["O", 0.9665, 0.6764, 0.4157], ["O", 0.2045, 0.5578, 0.2969], ["Si", 0.7775, 0.3035, 0.8488], ["O", 0.9669, 0.1018, 0.5888], ["O", 0.2912, 0.1784, 0.7181], ["O", 0.4706, 0.0239, 0.87], ["O", 0.862, 0.7509, 0.4826], ["O", 0.8256, 0.5956, 0.3417], ["O", 0.7713, 0.0344, 0.3191], ["Al", 0.1663, 0.4669, 0.5057], ["O", 0.4083, 0.1108, 0.7956], ["Si", 0.4192, 0.7587, 0.4011], ["O", 0.1103, 0.3412, 0.8081], ["O", 0.9276, 0.1686, 0.7534], ["O", 0.3236, 0.5836, 0.5027], ["O", 0.8202, 0.8046, 0.3024], ["O", 0.8598, 0.152, 0.5214], ["O", 0.5266, 0.3002, 0.7489], ["Si", 0.2823, 0.6641, 0.2588], ["Si", 0.6696, 0.7629, 0.4107], ["Si", 0.7575, 0.78, 0.5065], ["O", 0.4649, 0.3488, 0.9129], ["Si", 0.5727, 0.3341, 0.439], ["Si", 0.1135, 0.6699, 0.5362], ["O", 0.2826, 0.6288, 0.3909], ["O", 0.242, 0.2949, 0.8747], ["O", 0.202, 0.2436, 0.649], ["Al", 0.4565, 0.916, 0.3127], ["Si", 0.9781, 0.3046, 0.7806], ["Si", 0.965, 0.611, 0.3682], ["O", 0.1497, 0.8571, 0.7557], ["Al", 0.9422, 0.3829, 0.686], ["O", 0.6035, 0.1273, 0.7452], ["O", 0.0786, 0.6893, 0.5877], ["O", 0.6833, 0.415, 0.3996], ["O", 0.5069, 0.0622, 0.292], ["O", 0.5323, 0.7292, 0.3909], ["O", 0.9424, 0.2878, 0.3004], ["O", 0.6852, 0.637, 0.4042], ["Si", 0.1851, 0.2278, 0.5203], ["O", 0.1955, 0.1739, 0.7973], ["O", 0.7471, 0.5125, 0.5636], ["Al", 0.6371, 0.2071, 0.2932], ["O", 0.6345, 0.1101, 0.5046], ["O", 0.3911, 0.9892, 0.5046], ["Al", 0.0479, 0.1781, 0.6357], ["O", 0.7155, 0.5452, 0.7059], ["Si", 0.8299, 0.1752, 0.3372], ["Si", 0.8837, 0.1281, 0.701], ["Al", 0.8459, 0.5704, 0.8308], ["O", 0.5132, 0.5077, 0.7631], ["O", 0.8277, 0.9169, 0.5307], ["O", 0.9942, 0.6861, 0.8169], ["O", 0.8705, 0.2761, 0.8183], ["Si", 0.3159, 0.315, 0.4253], ["O", 0.0665, 0.7388, 0.4999], ["Si", 0.3535, 0.0281, 0.8453], ["Si", 0.1363, 0.239, 0.8336], ["Al", 0.3509, 0.2225, 0.7722], ["O", 0.5269, 0.189, 0.4485], ["Si", 0.6856, 0.5318, 0.3733], ["O", 0.182, 0.701, 0.2372], ["O", 0.337, 0.596, 0.2237], ["O", 0.7353, 0.0677, 0.6916], ["O", 0.865, 0.5321, 0.4843], ["O", 0.7304, 0.2235, 0.3413], ["Si", 0.898, 0.3442, 0.2549], ["H", 0.4013, 0.6533, 0.2027], ["H", 0.4763, 0.2482, 0.2715], ["H", 0.9647, 0.278, 0.1937], ["H", 0.4171, 0.4852, 0.2482], ["H", 0.4581, 0.941, 0.8752], ["H", 0.6488, 0.1479, 0.8938], ["H", 0.4837, 0.2997, 0.9346], ["H", 0.4356, 0.5734, 0.8477]]}, "definitions": "The barrier for holes is the channel's valence edge less the insulator's, and that for electrons is the insulator's conduction edge less the channel's. By our own rule, the glass's valence edge passes over one filled level for every 20 anions, which in oxides usually puts it 0.2 to 0.7 eV under the highest, and with nitrogen can put it further. Its conduction edge passes over up to as many empty levels that are spread over fewer than ten atoms.", "run_times": ["r²SCAN and HSE06 on the channel in our DFT code, 2 runs (3 to 12 atoms): 17 to 235 s each on 16 vCPUs (AMD EPYC, Intel Xeon).", "melt, quench and vibrations of the glass with PET-MAD, 6 runs (114 atoms): 998 to 3,211 s each on 4 vCPUs (AMD EPYC, Intel Xeon).", "r²SCAN relaxation of the glass in our DFT code, 6 runs (114 atoms): 89 to 119 s each on 16 vCPUs (AMD EPYC).", "levels of the glass in our DFT code, once with HSE06 and twice with dielectric-dependent PBE0, 6 runs (114 atoms): 182 to 553 s each on 16 vCPUs (AMD EPYC).", "melt and quench of the film with PET-MAD, 16 runs (166 atoms): 1,006 to 2,527 s each on 4 vCPUs (AMD EPYC, Intel Xeon).", "relaxation of the sheet on the film with PET-MAD and D3, 16 runs (202 atoms): 273 to 831 s each on 4 vCPUs (AMD EPYC, Intel Xeon).", "r²SCAN+rVV10 relaxation of the stack in our DFT code, 16 runs (202 atoms): 99 to 163 s each on 16 vCPUs (AMD EPYC, Intel Xeon)."]}